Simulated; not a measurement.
{"formula": "Mg2NF", "space_group": "I4_1/amd", "property": "point defect", "of": {"defect": "F vacancy"}, "method": {"name": "HSE06 supercell at one k-point, with the atoms held where r²SCAN left them after a search in PBEsol, and corrected for its size", "program": "VASP 6.6.1, with our DFT code for the band gap and the permittivities, and pydefect 0.10.1 for the correction", "known_error": "Seven anion vacancies' levels were 0.5 eV from measured ones on average."}, "notes": ["Charges from +1 to −1 were calculated, in a supercell of 72 atoms whose images lie 10.1 Å apart. There, at one mean-value k-point, away from Γ, VASP relaxed six defect structures with PBEsol, and then, with r²SCAN, the best at each charge that the defect held. A relaxation stops, often at its first step in the second functional, once it is predicted to gain under 4 meV more in the first or 8 meV in the second, and that gain is counted. One that runs out of steps may have up to 50 meV left. The size correction (after Kumagai and Oba) uses a static permittivity of 9.0 to 12.5 by axis.", "The remaining notes are on the crystal's structure and ground state.", "The gap in r²SCAN is typically 20 to 30% too narrow, by our tests."], "caution": "Some of these results are doubtful; see the notes after them.", "structure": {"origin_choice": 2, "cell": {"a": 4.173, "c": 10.054}, "sites": [["Mg", "8e", 0, 0.25, 0.0874], ["N", "4a", 0, 0.75, 0.125], ["F", "4b", 0, 0.25, 0.375]], "relaxed_in": "r²SCAN", "starting_structure": "a calculated one from the Materials Project"}, "values": {"host_band_gap_eV": 3.6, "stable_charges": [1, 0, -1], "transition_levels": [{"charges": "+1/0", "above_valence_band_eV": 2.23, "below_conduction_band_eV": 1.37}, {"charges": "0/-1", "above_valence_band_eV": 3.03, "below_conduction_band_eV": 0.57}]}, "ground_state": {"method": "r²SCAN", "program": "our DFT code", "energy_above_hull_meV_per_atom": 4, "magnetic_order": "none"}, "notes_on_the_results": {"notes": ["VASP then ran HSE06 on three of the defect's structures and on the perfect cell, with the atoms held. Those are the states that were stable in r²SCAN or might become so, and the hybrid hasn't tested any other charge. The valence-band top is the perfect cell's highest level, moved by r²SCAN's step from its k-point to the true top, and the gap of 3.6 eV is HSE06's by our DFT code.", "As the Fermi level rises through the gap, the defect's charge goes from +1 to 0, then −1. (+1/0) lies 2.23 eV above the valence-band top and 1.37 eV below the conduction-band bottom. (0/−1) lies 3.03 eV above the valence-band top and 0.57 eV below the conduction-band bottom.", "Counting from the valence-band top, the study from r²SCAN's energies, in the same gap, has (+1/0) at 2.29 eV; (0/−1) at 3.17 eV.", "At a charge of +1, its 4 nearest Mg (at first 2.12 Å away) move about 0.1 Å outwards. At a charge of 0, with one unpaired electron, its 4 nearest Mg (at first 2.12 Å away) move by under 0.05 Å on average. At a charge of −1, its 4 nearest Mg (at first 2.12 Å away) move about 0.1 Å inwards.", "HSE06 often makes so wide a gap too narrow, by a few tenths of an eV or, in the widest, by over 2 eV, so levels may lie further from one edge or both than is given, and one just inside the true gap may be missed."]}, "run_times": {"this_property": ["Our DFT code, r²SCAN single point (8 atoms, 128 k-points): 5 s on 4 vCPUs (AMD EPYC).", "Our DFT code, HSE06 single point with band energies (8 atoms, 147 k-points, bands at 2 k-points): 20 s on 16 vCPUs (AMD EPYC).", "Our DFT code, r²SCAN single point with band energies (8 atoms, 243 k-points, bands at 4 k-points): 4 s on 4 vCPUs (AMD EPYC).", "Our DFT code, r²SCAN DFPT Γ-point phonons, permittivity and Born charges with their ground state (8 atoms, 200 k-points, further k-points of its own for the field's response): 12 s on 16 vCPUs (AMD EPYC).", "pydefect, finite-size charge corrections, 7 runs: 2 to 3 s each on 4 vCPUs (AMD EPYC), summing to 17 s.", "Its runs, timed or not, include those on the perfect crystal, and the semilocal search for the defect's structures."]}}